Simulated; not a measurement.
{"material": "amorphous P₀.₅Ti₀.₅O₁.₉₃N₀.₂₁ on GaN", "family": "amorphous insulators on GaN and silicon carbide", "design": {"channel": "GaN", "host": "Ti", "guest": "P", "share": 0.5, "nitrogen": 0.1}, "what": "one periodic stack of amorphous P₀.₅Ti₀.₅O₁.₉₃N₀.₂₁ and GaN(0001), with two interfaces", "formula": "Ga120Ti18H18N128O78P18", "method": "Quenched from the melt with the learned potential PET-MAD, and partly relaxed in r²SCAN with the channel's inner planes held. The barriers use this stack's line-up, HSE06 edges for the channel, and dielectric-dependent PBE0 edges for the vibrating glass. The channel is two mirrored halves, whose backs are capped with hydrogen and face each other across a gap.", "check_against_measurements": {"summary": "Barriers for holes were compared with 18 photoemission values from three groups, mostly of simple oxides on GaN. A change of insulator within one group's values was 0.63 eV off, against 1.03 eV for predicting no change, but among the metal oxides alone it was hardly better than predicting no change. Barriers for electrons failed the same check (1.6 eV off, no better than no change), and oxynitrides, the interface's own dipole and the other properties are unchecked.", "properties": {"barrier for holes": {"bar": "missed, with an error in a change of 0.63 eV, where 0.5 was allowed and predicting no change gives 1.03", "least_change_taken_as_resolved": "0.65 eV"}}, "failed": {"barrier for electrons": "an error in a change of 1.63 eV, against a bar of 0.50 and 1.60 for predicting no change"}}, "known_limit": "Against 12 measured cases on GaN and SiC, ten of this method's conduction edges were within about 0.8 eV, as often high as low. MgO's was about 3 eV too low, and that of an oxide of Al and Ti 1.5 eV too high. So a change in the barrier for electrons between insulators was no better than predicting none.", "caveats": ["By our own rule, a cell is partly crystallised if its cations' strongest Bragg peak is over half a perfect crystal's. Glassy ones have 0.15 to 0.4 of it, and some lie between.", "The hybrid's gaps of these glasses can miss those of real films by about 2 eV either way. Silica's is 9.9 eV against a measured 8.9 (Afanas'ev and Stesmans, 2000), and MgO's barriers on GaN are 2.3 eV for holes and 0.1 for electrons, against a measured 1.2 and 2.8 (Supardan and colleagues, 2019)."], "against_photoemission": "This very pair wasn't compared. In the check's TiO₂ on GaN, the insulator's conduction edge over the channel's valence edge is 0.53 eV above one group's measured value, and the barrier for holes is 0.34 eV above one group's measured value. Nitrogen moves the valence edge, and this design may miss by another amount.", "quench_ps": 13.8, "partly_crystallised": false, "strongest_bragg_peak_of_the_cations": 0.269, "barriers_ev": {"electrons": 1.393, "holes": 0.995}, "r2scan_gap_at_one_k_point_ev": 2.22, "largest_force_left_ev_angstrom": 0.593, "structure_from_learned_potential": {"lattice_angstrom": [[9.567, 5.524, 0.0], [-9.567, 5.524, 0.0], [0.0, 0.0, 46.53]], "sites_fractional": [["Ga", 0.9991, 0.4994, 0.6006], ["Ga", 0.1653, 0.8305, 0.6006], ["Ga", 0.0036, 0.0085, 0.6034], ["Ga", 0.1621, 0.3336, 0.6012], ["Ga", 0.3292, 0.666, 0.5998], ["Ga", 0.3306, 0.1621, 0.5992], ["Ga", 0.4934, 0.4953, 0.6025], ["Ga", 0.669, 0.8308, 0.6064], ["Ga", 0.4974, 0.999, 0.6015], ["Ga", 0.6718, 0.3362, 0.6017], ["Ga", 0.8305, 0.6636, 0.6031], ["Ga", 0.8196, 0.1587, 0.6064], ["N", 0.1634, 0.6657, 0.5865], ["N", 0.3304, 0.9937, 0.5867], ["N", 0.1664, 0.1693, 0.5875], ["N", 0.3306, 0.4994, 0.5882], ["N", 0.503, 0.832, 0.5904], ["N", 0.501, 0.3322, 0.5896], ["N", 0.6627, 0.6622, 0.5903], ["N", 0.8314, 0.9987, 0.5908], ["N", 0.6627, 0.1663, 0.5887], ["N", 0.8341, 0.5024, 0.5872], ["N", 0.9979, 0.8359, 0.5912], ["N", 0.9895, 0.3259, 0.5901], ["Ga", 0.166, 0.6665, 0.5456], ["Ga", 0.3334, 0.9988, 0.5458], ["Ga", 0.1659, 0.1666, 0.5463], ["Ga", 0.3331, 0.4995, 0.5466], ["Ga", 0.5016, 0.8335, 0.5476], ["Ga", 0.501, 0.3337, 0.5471], ["Ga", 0.6662, 0.6666, 0.5479], ["Ga", 0.8327, 0.0001, 0.5483], ["Ga", 0.667, 0.1669, 0.5471], ["Ga", 0.8335, 0.5006, 0.5463], ["Ga", 0.9994, 0.8339, 0.5477], ["Ga", 0.9975, 0.3313, 0.5476], ["N", 0.0, 0.5, 0.5334], ["N", 0.1667, 0.8333, 0.5334], ["N", 0.0, 0.0, 0.5334], ["N", 0.1667, 0.3333, 0.5334], ["N", 0.3333, 0.6667, 0.5334], ["N", 0.3333, 0.1667, 0.5334], ["N", 0.5, 0.5, 0.5334], ["N", 0.6667, 0.8333, 0.5334], ["N", 0.5, 0.0, 0.5334], ["N", 0.6667, 0.3333, 0.5334], ["N", 0.8333, 0.6667, 0.5334], ["N", 0.8333, 0.1667, 0.5334], ["Ga", 0.0, 0.5, 0.4914], ["Ga", 0.1667, 0.8333, 0.4914], ["Ga", 0.0, 0.0, 0.4914], ["Ga", 0.1667, 0.3333, 0.4914], ["Ga", 0.3333, 0.6667, 0.4914], ["Ga", 0.3333, 0.1667, 0.4914], ["Ga", 0.5, 0.5, 0.4914], ["Ga", 0.6667, 0.8333, 0.4914], ["Ga", 0.5, 0.0, 0.4914], ["Ga", 0.6667, 0.3333, 0.4914], ["Ga", 0.8333, 0.6667, 0.4914], ["Ga", 0.8333, 0.1667, 0.4914], ["N", 0.1667, 0.6667, 0.4776], ["N", 0.3333, 1.0, 0.4776], ["N", 0.1667, 0.1667, 0.4776], ["N", 0.3333, 0.5, 0.4776], ["N", 0.5, 0.8333, 0.4776], ["N", 0.5, 0.3333, 0.4776], ["N", 0.6667, 0.6667, 0.4776], ["N", 0.8333, 1.0, 0.4776], ["N", 0.6667, 0.1667, 0.4776], ["N", 0.8333, 0.5, 0.4776], ["N", 0.0, 0.8333, 0.4776], ["N", 1.0, 0.3333, 0.4776], ["Ga", 0.1667, 0.6667, 0.4356], ["Ga", 0.3333, 1.0, 0.4356], ["Ga", 0.1667, 0.1667, 0.4356], ["Ga", 0.3333, 0.5, 0.4356], ["Ga", 0.5, 0.8333, 0.4356], ["Ga", 0.5, 0.3333, 0.4356], ["Ga", 0.6667, 0.6667, 0.4356], ["Ga", 0.8333, 1.0, 0.4356], ["Ga", 0.6667, 0.1667, 0.4356], ["Ga", 0.8333, 0.5, 0.4356], ["Ga", 0.0, 0.8333, 0.4356], ["Ga", 1.0, 0.3333, 0.4356], ["N", 0.0, 0.5, 0.4218], ["N", 0.1667, 0.8333, 0.4218], ["N", 0.0, 0.0, 0.4218], ["N", 0.1667, 0.3333, 0.4218], ["N", 0.3333, 0.6667, 0.4218], ["N", 0.3333, 0.1667, 0.4218], ["N", 0.5, 0.5, 0.4218], ["N", 0.6667, 0.8333, 0.4218], ["N", 0.5, 0.0, 0.4218], ["N", 0.6667, 0.3333, 0.4218], ["N", 0.8333, 0.6667, 0.4218], ["N", 0.8333, 0.1667, 0.4218], ["Ga", 0.0, 0.5, 0.3797], ["Ga", 0.1667, 0.8333, 0.3797], ["Ga", 0.0, 0.0, 0.3797], ["Ga", 0.1667, 0.3333, 0.3797], ["Ga", 0.3333, 0.6667, 0.3797], ["Ga", 0.3333, 0.1667, 0.3797], ["Ga", 0.5, 0.5, 0.3797], ["Ga", 0.6667, 0.8333, 0.3797], ["Ga", 0.5, 0.0, 0.3797], ["Ga", 0.6667, 0.3333, 0.3797], ["Ga", 0.8333, 0.6667, 0.3797], ["Ga", 0.8333, 0.1667, 0.3797], ["N", 0.1667, 0.6667, 0.366], ["N", 0.3333, 1.0, 0.366], ["N", 0.1667, 0.1667, 0.366], ["N", 0.3333, 0.5, 0.366], ["N", 0.5, 0.8333, 0.366], ["N", 0.5, 0.3333, 0.366], ["N", 0.6667, 0.6667, 0.366], ["N", 0.8333, 1.0, 0.366], ["N", 0.6667, 0.1667, 0.366], ["N", 0.8333, 0.5, 0.366], ["N", 0.0, 0.8333, 0.366], ["N", 1.0, 0.3333, 0.366], ["H", 0.3333, 1.0, 0.3441], ["H", 0.1667, 0.1667, 0.3441], ["H", 0.3333, 0.5, 0.3441], ["H", 0.5, 0.8333, 0.3441], ["H", 0.6667, 0.6667, 0.3441], ["H", 0.6667, 0.1667, 0.3441], ["H", 0.8333, 0.5, 0.3441], ["H", 0.0, 0.8333, 0.3441], ["H", 1.0, 0.3333, 0.3441], ["Ga", 0.0055, 0.503, 0.9984], ["Ga", 0.1734, 0.8393, 0.0003], ["Ga", 0.0008, 0.0012, 0.999], ["Ga", 0.1772, 0.336, 0.0017], ["Ga", 0.3389, 0.6682, 0.0002], ["Ga", 0.3347, 0.1698, 0.9996], ["Ga", 0.5004, 0.5032, 0.0014], ["Ga", 0.668, 0.8353, 0.0021], ["Ga", 0.5021, 0.0024, 0.0003], ["Ga", 0.6702, 0.3416, 0.9987], ["Ga", 0.8368, 0.6706, 0.0026], ["Ga", 0.8416, 0.1686, 0.0008], ["N", 0.1702, 0.6701, 0.0123], ["N", 0.3374, 0.0045, 0.0148], ["N", 0.1662, 0.1627, 0.0139], ["N", 0.3389, 0.5055, 0.0163], ["N", 0.5012, 0.8373, 0.0142], ["N", 0.5017, 0.3353, 0.0132], ["N", 0.6687, 0.6689, 0.0151], ["N", 0.8372, 0.0003, 0.0153], ["N", 0.6718, 0.173, 0.0115], ["N", 0.8393, 0.502, 0.0135], ["N", 0.0051, 0.8366, 0.0132], ["N", 0.0087, 0.3395, 0.013], ["Ga", 0.1672, 0.6669, 0.0551], ["Ga", 0.3339, 0.0007, 0.056], ["Ga", 0.1664, 0.1654, 0.0558], ["Ga", 0.3344, 0.501, 0.0569], ["Ga", 0.4997, 0.8336, 0.0559], ["Ga", 0.5, 0.3332, 0.0555], ["Ga", 0.6664, 0.6669, 0.0565], ["Ga", 0.8344, 0.9999, 0.0563], ["Ga", 0.6673, 0.1676, 0.055], ["Ga", 0.8343, 0.4996, 0.0556], ["Ga", 0.0013, 0.8346, 0.0557], ["Ga", 0.0016, 0.3348, 0.0554], ["N", 0.0, 0.5, 0.0696], ["N", 0.1667, 0.8333, 0.0696], ["N", 0.0, 0.0, 0.0696], ["N", 0.1667, 0.3333, 0.0696], ["N", 0.3333, 0.6667, 0.0696], ["N", 0.3333, 0.1667, 0.0696], ["N", 0.5, 0.5, 0.0696], ["N", 0.6667, 0.8333, 0.0696], ["N", 0.5, 0.0, 0.0696], ["N", 0.6667, 0.3333, 0.0696], ["N", 0.8333, 0.6667, 0.0696], ["N", 0.8333, 0.1667, 0.0696], ["Ga", 0.0, 0.5, 0.1116], ["Ga", 0.1667, 0.8333, 0.1116], ["Ga", 0.0, 0.0, 0.1116], ["Ga", 0.1667, 0.3333, 0.1116], ["Ga", 0.3333, 0.6667, 0.1116], ["Ga", 0.3333, 0.1667, 0.1116], ["Ga", 0.5, 0.5, 0.1116], ["Ga", 0.6667, 0.8333, 0.1116], ["Ga", 0.5, 0.0, 0.1116], ["Ga", 0.6667, 0.3333, 0.1116], ["Ga", 0.8333, 0.6667, 0.1116], ["Ga", 0.8333, 0.1667, 0.1116], ["N", 0.1667, 0.6667, 0.1254], ["N", 0.3333, 1.0, 0.1254], ["N", 0.1667, 0.1667, 0.1254], ["N", 0.3333, 0.5, 0.1254], ["N", 0.5, 0.8333, 0.1254], ["N", 0.5, 0.3333, 0.1254], ["N", 0.6667, 0.6667, 0.1254], ["N", 0.8333, 1.0, 0.1254], ["N", 0.6667, 0.1667, 0.1254], ["N", 0.8333, 0.5, 0.1254], ["N", 0.0, 0.8333, 0.1254], ["N", 1.0, 0.3333, 0.1254], ["Ga", 0.1667, 0.6667, 0.1675], ["Ga", 0.3333, 1.0, 0.1675], ["Ga", 0.1667, 0.1667, 0.1675], ["Ga", 0.3333, 0.5, 0.1675], ["Ga", 0.5, 0.8333, 0.1675], ["Ga", 0.5, 0.3333, 0.1675], ["Ga", 0.6667, 0.6667, 0.1675], ["Ga", 0.8333, 1.0, 0.1675], ["Ga", 0.6667, 0.1667, 0.1675], ["Ga", 0.8333, 0.5, 0.1675], ["Ga", 0.0, 0.8333, 0.1675], ["Ga", 1.0, 0.3333, 0.1675], ["N", 0.0, 0.5, 0.1812], ["N", 0.1667, 0.8333, 0.1812], ["N", 0.0, 0.0, 0.1812], ["N", 0.1667, 0.3333, 0.1812], ["N", 0.3333, 0.6667, 0.1812], ["N", 0.3333, 0.1667, 0.1812], ["N", 0.5, 0.5, 0.1812], ["N", 0.6667, 0.8333, 0.1812], ["N", 0.5, 0.0, 0.1812], ["N", 0.6667, 0.3333, 0.1812], ["N", 0.8333, 0.6667, 0.1812], ["N", 0.8333, 0.1667, 0.1812], ["Ga", 0.0, 0.5, 0.2233], ["Ga", 0.1667, 0.8333, 0.2233], ["Ga", 0.0, 0.0, 0.2233], ["Ga", 0.1667, 0.3333, 0.2233], ["Ga", 0.3333, 0.6667, 0.2233], ["Ga", 0.3333, 0.1667, 0.2233], ["Ga", 0.5, 0.5, 0.2233], ["Ga", 0.6667, 0.8333, 0.2233], ["Ga", 0.5, 0.0, 0.2233], ["Ga", 0.6667, 0.3333, 0.2233], ["Ga", 0.8333, 0.6667, 0.2233], ["Ga", 0.8333, 0.1667, 0.2233], ["N", 0.1667, 0.6667, 0.237], ["N", 0.3333, 1.0, 0.237], ["N", 0.1667, 0.1667, 0.237], ["N", 0.3333, 0.5, 0.237], ["N", 0.5, 0.8333, 0.237], ["N", 0.5, 0.3333, 0.237], ["N", 0.6667, 0.6667, 0.237], ["N", 0.8333, 1.0, 0.237], ["N", 0.6667, 0.1667, 0.237], ["N", 0.8333, 0.5, 0.237], ["N", 0.0, 0.8333, 0.237], ["N", 1.0, 0.3333, 0.237], ["H", 0.3333, 1.0, 0.2589], ["H", 0.1667, 0.1667, 0.2589], ["H", 0.3333, 0.5, 0.2589], ["H", 0.5, 0.8333, 0.2589], ["H", 0.6667, 0.6667, 0.2589], ["H", 0.6667, 0.1667, 0.2589], ["H", 0.8333, 0.5, 0.2589], ["H", 0.0, 0.8333, 0.2589], ["H", 1.0, 0.3333, 0.2589], ["O", 0.8152, 0.6631, 0.9628], ["O", 0.3285, 0.167, 0.7283], ["Ti", 0.0842, 0.1739, 0.8655], ["O", 0.2537, 0.7823, 0.8751], ["N", 0.0067, 0.5357, 0.6414], ["Ti", 0.1812, 0.201, 0.7174], ["P", 0.2081, 0.9478, 0.8152], ["O", 0.1007, 0.5914, 0.9079], ["O", 0.9012, 0.0268, 0.788], ["O", 0.2191, 0.3673, 0.7291], ["Ti", 0.8092, 0.9927, 0.9438], ["N", 0.453, 0.0854, 0.6895], ["O", 0.9436, 0.4485, 0.8519], ["O", 0.3396, 0.0041, 0.9163], ["Ti", 0.6167, 0.0708, 0.6711], ["Ti", 0.325, 0.4842, 0.9431], ["P", 0.8188, 0.655, 0.8184], ["P", 0.3336, 0.0445, 0.7134], ["O", 0.351, 0.6353, 0.9622], ["O", 0.8105, 0.9436, 0.7052], ["N", 0.265, 0.2501, 0.6766], ["O", 0.8794, 0.1538, 0.9637], ["N", 0.6598, 0.5248, 0.7516], ["O", 0.2004, 0.8764, 0.96], ["O", 0.3344, 0.6441, 0.7376], ["O", 0.1305, 0.0557, 0.8931], ["P", 0.8512, 0.5068, 0.6533], ["O", 0.1991, 0.9669, 0.6942], ["Ti", 0.7503, 0.3209, 0.8531], ["O", 0.3257, 0.942, 0.737], ["O", 0.0398, 0.0627, 0.7388], ["O", 0.0299, 0.4404, 0.7128], ["O", 0.8766, 0.6713, 0.7227], ["O", 0.5379, 0.2653, 0.7885], ["P", 0.1617, 0.6563, 0.6534], ["O", 0.1806, 0.8031, 0.6422], ["O", 0.6805, 0.4138, 0.8721], ["O", 0.3529, 0.6433, 0.9003], ["O", 0.3339, 0.5149, 0.6812], ["O", 0.3285, 0.0046, 0.7947], ["O", 0.6753, 0.399, 0.9596], ["P", 0.7405, 0.664, 0.7324], ["O", 0.0606, 0.8092, 0.9035], ["Ti", 0.927, 0.5183, 0.724], ["P", 0.1053, 0.1872, 0.6615], ["P", 0.3407, 0.0039, 0.9496], ["O", 0.8564, 0.8048, 0.8078], ["O", 0.2596, 0.3082, 0.8618], ["O", 0.8472, 0.8905, 0.9115], ["O", 0.5812, 0.0609, 0.7977], ["Ti", 0.2132, 0.9313, 0.8855], ["O", 0.0057, 0.5129, 0.9576], ["O", 0.5545, 0.1852, 0.8406], ["O", 0.8166, 0.1398, 0.7463], ["Ti", 0.2174, 0.5171, 0.712], ["O", 0.2932, 0.1038, 0.6361], ["O", 0.3113, 0.7601, 0.7811], ["O", 0.2744, 0.6384, 0.638], ["P", 0.0695, 0.4386, 0.8389], ["O", 0.2725, 0.3474, 0.9684], ["O", 0.6917, 0.8067, 0.6446], ["O", 0.7354, 0.2001, 0.7011], ["O", 0.5475, 0.5341, 0.961], ["P", 0.4091, 0.7071, 0.7669], ["O", 0.7672, 0.1854, 0.8715], ["P", 0.2269, 0.6406, 0.8858], ["Ti", 0.6955, 0.4442, 0.7797], ["O", 0.2391, 0.003, 0.8458], ["O", 0.9732, 0.1834, 0.8943], ["N", 0.1679, 0.3328, 0.6418], ["O", 0.6738, 0.8602, 0.9632], ["O", 0.529, 0.8573, 0.7579], ["O", 0.4443, 0.6206, 0.7845], ["O", 0.7549, 0.3144, 0.8109], ["Ti", 0.3156, 0.996, 0.6601], ["O", 0.6969, 0.5639, 0.9181], ["O", 0.4722, 0.9991, 0.6405], ["O", 0.987, 0.9862, 0.9584], ["O", 0.8478, 0.4958, 0.6853], ["O", 0.7368, 0.0678, 0.9163], ["O", 0.0264, 0.0564, 0.6429], ["Ti", 0.6991, 0.5783, 0.8786], ["O", 0.1842, 0.6625, 0.6852], ["O", 0.6511, 0.6634, 0.7062], ["O", 0.1278, 0.7899, 0.8164], ["N", 0.0967, 0.4978, 0.8072], ["P", 0.9565, 0.9685, 0.8094], ["O", 0.5793, 0.1181, 0.7444], ["Ti", 0.3653, 0.4901, 0.8768], ["O", 0.831, 0.6279, 0.6424], ["P", 0.7298, 0.1993, 0.7338], ["O", 0.0339, 0.2847, 0.8403], ["O", 0.1349, 0.4099, 0.9311], ["O", 0.4493, 0.4569, 0.6419], ["P", 0.6827, 0.5364, 0.9505], ["O", 0.0456, 0.6123, 0.7528], ["O", 0.668, 0.5478, 0.812], ["P", 0.3184, 0.4006, 0.6605], ["Ti", 0.8589, 0.9894, 0.743], ["O", 0.7861, 0.3556, 0.745], ["O", 0.1063, 0.9957, 0.8003], ["O", 0.3893, 0.4338, 0.9102], ["P", 0.0259, 0.4555, 0.9292], ["O", 0.8494, 0.6736, 0.8507], ["O", 0.9712, 0.0152, 0.8404], ["O", 0.5671, 0.8991, 0.6846], ["O", 0.7517, 0.1149, 0.6435], ["P", 0.5956, 0.1961, 0.8091], ["Ti", 0.0101, 0.9281, 0.9217], ["Ti", 0.1034, 0.6434, 0.7901], ["O", 0.7358, 0.3679, 0.6401], ["P", 0.8424, 0.1998, 0.9005], ["O", 0.4672, 0.9947, 0.9604], ["Ti", 0.6741, 0.8171, 0.6829], ["Ti", 0.4471, 0.9662, 0.7676], ["N", 0.2016, 0.5268, 0.8611], ["O", 0.894, 0.6008, 0.7985], ["O", 0.7751, 0.7943, 0.7509], ["O", 0.0253, 0.1745, 0.6888], ["O", 0.5504, 0.5801, 0.8652], ["O", 0.3464, 0.1388, 0.9601], ["N", 0.8857, 0.3452, 0.9145]]}, "structure_after_r2scan": {"lattice_angstrom": [[9.567, 5.524, 0.0], [-9.567, 5.524, 0.0], [0.0, 0.0, 46.53]], "sites_fractional": [["Ga", 0.9994, 0.5001, 0.6015], ["Ga", 0.1662, 0.8305, 0.6009], ["Ga", 0.0056, 0.0092, 0.6041], ["Ga", 0.1644, 0.3346, 0.6016], ["Ga", 0.3303, 0.6666, 0.6002], ["Ga", 0.3336, 0.1632, 0.5999], ["Ga", 0.4954, 0.4972, 0.6024], ["Ga", 0.6731, 0.8324, 0.6062], ["Ga", 0.4994, 0.9988, 0.6023], ["Ga", 0.6728, 0.3365, 0.6018], ["Ga", 0.831, 0.6637, 0.6038], ["Ga", 0.8218, 0.1596, 0.6064], ["N", 0.1639, 0.6658, 0.5867], ["N", 0.3319, 0.9939, 0.5873], ["N", 0.1691, 0.1696, 0.5879], ["N", 0.3318, 0.5003, 0.5882], ["N", 0.5048, 0.832, 0.5905], ["N", 0.5027, 0.3337, 0.5896], ["N", 0.6648, 0.663, 0.5901], ["N", 0.8351, 0.0008, 0.5906], ["N", 0.6636, 0.1662, 0.5889], ["N", 0.8356, 0.5032, 0.5874], ["N", 0.9988, 0.8361, 0.5915], ["N", 0.9918, 0.3277, 0.5904], ["Ga", 0.1659, 0.6664, 0.5459], ["Ga", 0.3335, 0.9988, 0.5462], ["Ga", 0.1663, 0.1667, 0.5467], ["Ga", 0.3331, 0.4997, 0.5467], ["Ga", 0.5019, 0.8336, 0.5479], ["Ga", 0.5011, 0.3339, 0.5472], ["Ga", 0.6666, 0.6667, 0.5479], ["Ga", 0.8334, 0.0005, 0.5484], ["Ga", 0.6669, 0.1667, 0.5473], ["Ga", 0.8338, 0.5008, 0.5466], ["Ga", 0.9993, 0.8339, 0.548], ["Ga", 0.9977, 0.3316, 0.5479], ["N", 0.0, 0.5, 0.5334], ["N", 0.1667, 0.8333, 0.5334], ["N", 0.0, 0.0, 0.5334], ["N", 0.1667, 0.3333, 0.5334], ["N", 0.3333, 0.6667, 0.5334], ["N", 0.3333, 0.1667, 0.5334], ["N", 0.5, 0.5, 0.5334], ["N", 0.6667, 0.8333, 0.5334], ["N", 0.5, 0.0, 0.5334], ["N", 0.6667, 0.3333, 0.5334], ["N", 0.8333, 0.6667, 0.5334], ["N", 0.8333, 0.1667, 0.5334], ["Ga", 0.0, 0.5, 0.4914], ["Ga", 0.1667, 0.8333, 0.4914], ["Ga", 0.0, 0.0, 0.4914], ["Ga", 0.1667, 0.3333, 0.4914], ["Ga", 0.3333, 0.6667, 0.4914], ["Ga", 0.3333, 0.1667, 0.4914], ["Ga", 0.5, 0.5, 0.4914], ["Ga", 0.6667, 0.8333, 0.4914], ["Ga", 0.5, 0.0, 0.4914], ["Ga", 0.6667, 0.3333, 0.4914], ["Ga", 0.8333, 0.6667, 0.4914], ["Ga", 0.8333, 0.1667, 0.4914], ["N", 0.1667, 0.6667, 0.4776], ["N", 0.3333, 1.0, 0.4776], ["N", 0.1667, 0.1667, 0.4776], ["N", 0.3333, 0.5, 0.4776], ["N", 0.5, 0.8333, 0.4776], ["N", 0.5, 0.3333, 0.4776], ["N", 0.6667, 0.6667, 0.4776], ["N", 0.8333, 1.0, 0.4776], ["N", 0.6667, 0.1667, 0.4776], ["N", 0.8333, 0.5, 0.4776], ["N", 0.0, 0.8333, 0.4776], ["N", 1.0, 0.3333, 0.4776], ["Ga", 0.1667, 0.6667, 0.4356], ["Ga", 0.3333, 1.0, 0.4356], ["Ga", 0.1667, 0.1667, 0.4356], ["Ga", 0.3333, 0.5, 0.4356], ["Ga", 0.5, 0.8333, 0.4356], ["Ga", 0.5, 0.3333, 0.4356], ["Ga", 0.6667, 0.6667, 0.4356], ["Ga", 0.8333, 1.0, 0.4356], ["Ga", 0.6667, 0.1667, 0.4356], ["Ga", 0.8333, 0.5, 0.4356], ["Ga", 0.0, 0.8333, 0.4356], ["Ga", 1.0, 0.3333, 0.4356], ["N", 0.0, 0.5, 0.4218], ["N", 0.1667, 0.8333, 0.4218], ["N", 0.0, 0.0, 0.4218], ["N", 0.1667, 0.3333, 0.4218], ["N", 0.3333, 0.6667, 0.4218], ["N", 0.3333, 0.1667, 0.4218], ["N", 0.5, 0.5, 0.4218], ["N", 0.6667, 0.8333, 0.4218], ["N", 0.5, 0.0, 0.4218], ["N", 0.6667, 0.3333, 0.4218], ["N", 0.8333, 0.6667, 0.4218], ["N", 0.8333, 0.1667, 0.4218], ["Ga", 0.0, 0.5, 0.3797], ["Ga", 0.1667, 0.8333, 0.3797], ["Ga", 0.0, 0.0, 0.3797], ["Ga", 0.1667, 0.3333, 0.3797], ["Ga", 0.3333, 0.6667, 0.3797], ["Ga", 0.3333, 0.1667, 0.3797], ["Ga", 0.5, 0.5, 0.3797], ["Ga", 0.6667, 0.8333, 0.3797], ["Ga", 0.5, 0.0, 0.3797], ["Ga", 0.6667, 0.3333, 0.3797], ["Ga", 0.8333, 0.6667, 0.3797], ["Ga", 0.8333, 0.1667, 0.3797], ["N", 0.1667, 0.6667, 0.366], ["N", 0.3333, 1.0, 0.366], ["N", 0.1667, 0.1667, 0.366], ["N", 0.3333, 0.5, 0.366], ["N", 0.5, 0.8333, 0.366], ["N", 0.5, 0.3333, 0.366], ["N", 0.6667, 0.6667, 0.366], ["N", 0.8333, 1.0, 0.366], ["N", 0.6667, 0.1667, 0.366], ["N", 0.8333, 0.5, 0.366], ["N", 0.0, 0.8333, 0.366], ["N", 1.0, 0.3333, 0.366], ["H", 0.3333, 1.0, 0.3441], ["H", 0.1667, 0.1667, 0.3441], ["H", 0.3333, 0.5, 0.3441], ["H", 0.5, 0.8333, 0.3441], ["H", 0.6667, 0.6667, 0.3441], ["H", 0.6667, 0.1667, 0.3441], ["H", 0.8333, 0.5, 0.3441], ["H", 0.0, 0.8333, 0.3441], ["H", 1.0, 0.3333, 0.3441], ["Ga", 0.0017, 0.5002, 0.9987], ["Ga", 0.1699, 0.8376, 0.0006], ["Ga", 0.997, 0.9995, 0.9987], ["Ga", 0.1747, 0.3346, 0.0019], ["Ga", 0.3352, 0.6663, 0.0003], ["Ga", 0.3318, 0.1683, 0.9997], ["Ga", 0.4974, 0.502, 0.0012], ["Ga", 0.6651, 0.8338, 0.0023], ["Ga", 0.4986, 0.0007, 0.0002], ["Ga", 0.667, 0.3406, 0.9985], ["Ga", 0.8338, 0.669, 0.0024], ["Ga", 0.8383, 0.1668, 0.0004], ["N", 0.1666, 0.6681, 0.0126], ["N", 0.3347, 0.003, 0.015], ["N", 0.1635, 0.1609, 0.014], ["N", 0.337, 0.5045, 0.0164], ["N", 0.4981, 0.8358, 0.0142], ["N", 0.4988, 0.3342, 0.0133], ["N", 0.6663, 0.6676, 0.0152], ["N", 0.8345, 0.9992, 0.0152], ["N", 0.6687, 0.1719, 0.0114], ["N", 0.8363, 0.5007, 0.0136], ["N", 0.0018, 0.8351, 0.0133], ["N", 0.0059, 0.3371, 0.0131], ["Ga", 0.1667, 0.6667, 0.0552], ["Ga", 0.3336, 0.0006, 0.0561], ["Ga", 0.166, 0.1651, 0.0557], ["Ga", 0.3343, 0.5009, 0.0569], ["Ga", 0.4993, 0.8335, 0.0559], ["Ga", 0.4996, 0.3332, 0.0555], ["Ga", 0.6662, 0.6668, 0.0565], ["Ga", 0.8341, 0.9998, 0.0562], ["Ga", 0.6667, 0.1675, 0.0548], ["Ga", 0.8338, 0.4996, 0.0556], ["Ga", 0.0006, 0.8345, 0.0556], ["Ga", 0.0012, 0.3343, 0.0554], ["N", 0.0, 0.5, 0.0696], ["N", 0.1667, 0.8333, 0.0696], ["N", 0.0, 0.0, 0.0696], ["N", 0.1667, 0.3333, 0.0696], ["N", 0.3333, 0.6667, 0.0696], ["N", 0.3333, 0.1667, 0.0696], ["N", 0.5, 0.5, 0.0696], ["N", 0.6667, 0.8333, 0.0696], ["N", 0.5, 0.0, 0.0696], ["N", 0.6667, 0.3333, 0.0696], ["N", 0.8333, 0.6667, 0.0696], ["N", 0.8333, 0.1667, 0.0696], ["Ga", 0.0, 0.5, 0.1116], ["Ga", 0.1667, 0.8333, 0.1116], ["Ga", 0.0, 0.0, 0.1116], ["Ga", 0.1667, 0.3333, 0.1116], ["Ga", 0.3333, 0.6667, 0.1116], ["Ga", 0.3333, 0.1667, 0.1116], ["Ga", 0.5, 0.5, 0.1116], ["Ga", 0.6667, 0.8333, 0.1116], ["Ga", 0.5, 0.0, 0.1116], ["Ga", 0.6667, 0.3333, 0.1116], ["Ga", 0.8333, 0.6667, 0.1116], ["Ga", 0.8333, 0.1667, 0.1116], ["N", 0.1667, 0.6667, 0.1254], ["N", 0.3333, 1.0, 0.1254], ["N", 0.1667, 0.1667, 0.1254], ["N", 0.3333, 0.5, 0.1254], ["N", 0.5, 0.8333, 0.1254], ["N", 0.5, 0.3333, 0.1254], ["N", 0.6667, 0.6667, 0.1254], ["N", 0.8333, 1.0, 0.1254], ["N", 0.6667, 0.1667, 0.1254], ["N", 0.8333, 0.5, 0.1254], ["N", 0.0, 0.8333, 0.1254], ["N", 1.0, 0.3333, 0.1254], ["Ga", 0.1667, 0.6667, 0.1675], ["Ga", 0.3333, 1.0, 0.1675], ["Ga", 0.1667, 0.1667, 0.1675], ["Ga", 0.3333, 0.5, 0.1675], ["Ga", 0.5, 0.8333, 0.1675], ["Ga", 0.5, 0.3333, 0.1675], ["Ga", 0.6667, 0.6667, 0.1675], ["Ga", 0.8333, 1.0, 0.1675], ["Ga", 0.6667, 0.1667, 0.1675], ["Ga", 0.8333, 0.5, 0.1675], ["Ga", 0.0, 0.8333, 0.1675], ["Ga", 1.0, 0.3333, 0.1675], ["N", 0.0, 0.5, 0.1812], ["N", 0.1667, 0.8333, 0.1812], ["N", 0.0, 0.0, 0.1812], ["N", 0.1667, 0.3333, 0.1812], ["N", 0.3333, 0.6667, 0.1812], ["N", 0.3333, 0.1667, 0.1812], ["N", 0.5, 0.5, 0.1812], ["N", 0.6667, 0.8333, 0.1812], ["N", 0.5, 0.0, 0.1812], ["N", 0.6667, 0.3333, 0.1812], ["N", 0.8333, 0.6667, 0.1812], ["N", 0.8333, 0.1667, 0.1812], ["Ga", 0.0, 0.5, 0.2233], ["Ga", 0.1667, 0.8333, 0.2233], ["Ga", 0.0, 0.0, 0.2233], ["Ga", 0.1667, 0.3333, 0.2233], ["Ga", 0.3333, 0.6667, 0.2233], ["Ga", 0.3333, 0.1667, 0.2233], ["Ga", 0.5, 0.5, 0.2233], ["Ga", 0.6667, 0.8333, 0.2233], ["Ga", 0.5, 0.0, 0.2233], ["Ga", 0.6667, 0.3333, 0.2233], ["Ga", 0.8333, 0.6667, 0.2233], ["Ga", 0.8333, 0.1667, 0.2233], ["N", 0.1667, 0.6667, 0.237], ["N", 0.3333, 1.0, 0.237], ["N", 0.1667, 0.1667, 0.237], ["N", 0.3333, 0.5, 0.237], ["N", 0.5, 0.8333, 0.237], ["N", 0.5, 0.3333, 0.237], ["N", 0.6667, 0.6667, 0.237], ["N", 0.8333, 1.0, 0.237], ["N", 0.6667, 0.1667, 0.237], ["N", 0.8333, 0.5, 0.237], ["N", 0.0, 0.8333, 0.237], ["N", 1.0, 0.3333, 0.237], ["H", 0.3333, 1.0, 0.2589], ["H", 0.1667, 0.1667, 0.2589], ["H", 0.3333, 0.5, 0.2589], ["H", 0.5, 0.8333, 0.2589], ["H", 0.6667, 0.6667, 0.2589], ["H", 0.6667, 0.1667, 0.2589], ["H", 0.8333, 0.5, 0.2589], ["H", 0.0, 0.8333, 0.2589], ["H", 1.0, 0.3333, 0.2589], ["O", 0.8103, 0.6604, 0.9627], ["O", 0.3526, 0.1811, 0.7281], ["Ti", 0.0673, 0.1603, 0.866], ["O", 0.2425, 0.7705, 0.8773], ["N", 0.0053, 0.5361, 0.6425], ["Ti", 0.2023, 0.2139, 0.7177], ["P", 0.2097, 0.9403, 0.8165], ["O", 0.0873, 0.58, 0.9097], ["O", 0.9045, 0.017, 0.7874], ["O", 0.2279, 0.375, 0.7294], ["Ti", 0.7958, 0.9853, 0.9435], ["N", 0.4645, 0.081, 0.6902], ["O", 0.9321, 0.4402, 0.8528], ["O", 0.33, 0.9983, 0.9167], ["Ti", 0.6246, 0.0645, 0.6718], ["Ti", 0.3126, 0.4798, 0.9427], ["P", 0.809, 0.64, 0.8171], ["P", 0.3472, 0.0518, 0.7141], ["O", 0.3371, 0.6293, 0.9624], ["O", 0.8316, 0.9444, 0.7042], ["N", 0.2811, 0.2622, 0.6766], ["O", 0.8684, 0.1481, 0.9631], ["N", 0.7406, 0.5368, 0.7453], ["O", 0.1938, 0.873, 0.9607], ["O", 0.3219, 0.6476, 0.737], ["O", 0.1154, 0.0434, 0.894], ["P", 0.847, 0.5024, 0.6542], ["O", 0.2136, 0.9813, 0.6946], ["Ti", 0.7391, 0.3142, 0.8536], ["O", 0.3301, 0.9479, 0.7383], ["O", 0.0647, 0.0732, 0.7396], ["O", 0.0265, 0.4457, 0.7135], ["O", 0.9289, 0.7087, 0.7161], ["O", 0.5548, 0.2645, 0.7839], ["P", 0.161, 0.6594, 0.6537], ["O", 0.1799, 0.806, 0.6424], ["O", 0.6577, 0.3924, 0.8744], ["O", 0.3382, 0.6283, 0.9025], ["O", 0.3372, 0.5231, 0.6813], ["O", 0.3325, 0.999, 0.7967], ["O", 0.6671, 0.397, 0.9596], ["P", 0.7888, 0.6826, 0.7284], ["O", 0.0479, 0.7985, 0.9047], ["Ti", 0.9186, 0.526, 0.7253], ["P", 0.1203, 0.1927, 0.6619], ["P", 0.3335, 0.9996, 0.9499], ["O", 0.8533, 0.7927, 0.8078], ["O", 0.2435, 0.2928, 0.8637], ["O", 0.8316, 0.881, 0.9121], ["O", 0.5858, 0.0566, 0.7978], ["Ti", 0.2003, 0.9209, 0.8866], ["O", 0.9886, 0.4952, 0.9585], ["O", 0.5502, 0.1896, 0.8376], ["O", 0.8288, 0.1306, 0.7461], ["Ti", 0.2102, 0.5166, 0.7117], ["O", 0.3175, 0.1179, 0.6375], ["O", 0.3105, 0.7527, 0.7825], ["O", 0.2724, 0.6403, 0.638], ["P", 0.0575, 0.4276, 0.8403], ["O", 0.268, 0.3458, 0.9685], ["O", 0.7119, 0.8147, 0.6436], ["O", 0.7472, 0.1918, 0.7012], ["O", 0.5429, 0.5351, 0.9613], ["P", 0.4008, 0.6956, 0.7664], ["O", 0.7508, 0.1742, 0.8713], ["P", 0.2133, 0.628, 0.8877], ["Ti", 0.7271, 0.4372, 0.7768], ["O", 0.2353, 0.9969, 0.8472], ["O", 0.9533, 0.166, 0.8951], ["N", 0.1752, 0.3365, 0.642], ["O", 0.6636, 0.8529, 0.9635], ["O", 0.5266, 0.8444, 0.7591], ["O", 0.4276, 0.5967, 0.7816], ["O", 0.7595, 0.3103, 0.8107], ["Ti", 0.3252, 0.9974, 0.6604], ["O", 0.689, 0.562, 0.9181], ["O", 0.4752, 0.9891, 0.6414], ["O", 0.9766, 0.9813, 0.9586], ["O", 0.8344, 0.4854, 0.6861], ["O", 0.7168, 0.0569, 0.9166], ["O", 0.0422, 0.061, 0.6434], ["Ti", 0.6751, 0.5575, 0.8783], ["O", 0.1858, 0.6685, 0.6853], ["O", 0.6817, 0.6673, 0.7051], ["O", 0.1304, 0.7822, 0.8186], ["N", 0.0945, 0.4904, 0.809], ["P", 0.9558, 0.9568, 0.8092], ["O", 0.5891, 0.1011, 0.7438], ["Ti", 0.3485, 0.4748, 0.8776], ["O", 0.8266, 0.6232, 0.643], ["P", 0.7401, 0.1883, 0.7339], ["O", 0.0182, 0.2724, 0.8417], ["O", 0.1198, 0.3953, 0.9319], ["O", 0.4578, 0.4737, 0.6419], ["P", 0.6761, 0.5349, 0.9504], ["O", 0.0337, 0.6024, 0.7557], ["O", 0.6659, 0.5347, 0.8056], ["P", 0.3267, 0.4112, 0.6607], ["Ti", 0.8834, 0.9932, 0.7422], ["O", 0.7937, 0.3391, 0.7464], ["O", 0.1052, 0.9824, 0.8009], ["O", 0.383, 0.427, 0.9111], ["P", 0.0109, 0.4412, 0.9298], ["O", 0.82, 0.6475, 0.85], ["O", 0.9654, 0.0026, 0.8403], ["O", 0.5808, 0.8938, 0.6852], ["O", 0.7569, 0.1131, 0.6434], ["P", 0.6008, 0.195, 0.807], ["Ti", 0.9953, 0.9176, 0.9222], ["Ti", 0.1061, 0.638, 0.7919], ["O", 0.7358, 0.3641, 0.64], ["P", 0.8249, 0.1868, 0.9006], ["O", 0.4596, 0.9895, 0.9606], ["Ti", 0.6944, 0.82, 0.6821], ["Ti", 0.4506, 0.9594, 0.768], ["N", 0.1856, 0.5117, 0.8636], ["O", 0.8977, 0.5895, 0.8012], ["O", 0.8084, 0.797, 0.7498], ["O", 0.0408, 0.1774, 0.6894], ["O", 0.5299, 0.5609, 0.8635], ["O", 0.3415, 0.1354, 0.9605], ["N", 0.8713, 0.3335, 0.9146]]}, "definitions": "The barrier for holes is the channel's valence edge less the insulator's, and that for electrons is the insulator's conduction edge less the channel's. By our own rule, the glass's valence edge passes over one filled level for every 20 anions, which in oxides usually puts it 0.2 to 0.7 eV under the highest, and with nitrogen can put it further. Its conduction edge passes over up to as many empty levels that are spread over fewer than ten atoms.", "run_times": ["r²SCAN and HSE06 on the channel's crystal (4 atoms): 11 s on 16 vCPUs (Intel Xeon).", "melt, quench and vibrations of the glass with PET-MAD, 6 runs (107 atoms): 1,979 to 2,459 s each on 4 vCPUs (AMD EPYC).", "r²SCAN relaxation of the glass in the DFT code, 6 runs (107 atoms): 301 to 857 s each on 16 vCPUs (Intel Xeon).", "levels of the glass in the DFT code, once with HSE06 and twice with dielectric-dependent PBE0, 6 runs (107 atoms): 351 to 871 s each on 16 vCPUs (Intel Xeon).", "melt and quench of the insulator on the channel with PET-MAD, 10 runs (290 atoms): 789 to 1,749 s each on 16 vCPUs (AMD EPYC, Intel Xeon).", "r²SCAN relaxation of the stack in the DFT code, 10 runs (380 atoms): 482 to 1,601 s each on 16 vCPUs (Intel Xeon)."]}